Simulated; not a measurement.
{"formula": "B2O3", "space_group": "P2_12_12_1", "property": "relaxed structure and formation energy", "method": {"name": "r²SCAN", "program": "dft", "known_error": "On oxides and halides in our tests, it missed measured formation enthalpies by 0.07 eV per atom and volumes by 1% on average. Its competing phases and elements may have used any of our builds. Put on one zero, their energies agreed within 0.13 meV per atom in nine of ten, but about one magnetic run in fifty ended in another state."}, "notes": ["A learned potential took the relaxation's first steps, and DFT finished it. No distortion of lower symmetry was looked for, except any that an order of spins or orbitals brings, so the crystal may be unstable against one.", "The hull is built from a list of measured and predicted phases of these elements, in the same method. Most of those were relaxed by a learned potential and then loosely by DFT, which in a few left the potential's cell as it was.", "A label such as B1 counts that element's sites, in the structure's order.", "The formation energy is relative to α-rhombohedral B and O₂ molecules.", "The gap in r²SCAN is typically 20 to 30% too narrow, by our tests."], "values": {"formation_energy_eV_per_atom": -2.479, "energy_above_hull_meV_per_atom": 65, "cohesive_energy_eV_per_atom": 6.66, "band_gap_eV": 8.94, "gap_is_direct": false, "least_direct_gap_eV": 9.03, "density_g_per_cm3": 3.23, "volume_Å3_per_atom": 7.17, "magnetic_order": "none", "dimensions_of_bonding": 3, "is_polar": false, "nearest_neighbours_Å": {"B–O": 1.36}, "neighbours": {"B1": "4 O at 1.36 to 1.54 Å", "B2": "4 O at 1.39 to 1.53 Å", "O1": "3 B (1 at 1.50, 1 at 1.52 and 1 at 1.54 Å)", "O2": "2 B at 1.36 and 1.39 Å (126° apart)", "O3": "3 B (1 at 1.49, 1 at 1.52 and 1 at 1.53 Å)"}, "lowest_mixture_of_other_formulas": [{"formula": "BO3", "space_group": "P3_2", "share_of_atoms": 0.753, "formation_energy_eV_per_atom": -1.069, "structure_is_from": "the Materials Project"}, {"formula": "B6O", "space_group": "R-3m", "share_of_atoms": 0.247, "formation_energy_eV_per_atom": -0.753, "structure_is_from": "the Materials Project"}], "energy_above_that_mixture_meV_per_atom": -1488}, "measured": ["Measured on B2O3 (phase not stated): cohesive energy 3145.7 kJ/mol, or 6.5206 eV per atom (298.15 K, enthalpy of atomisation at 298 K).", "Measured on B2O3 (phase not stated): cohesive energy 748.81 kcal/mol, or 6.4943 eV per atom (single crystal, 0 K).", "Measured on B2O3 (phase not stated): cohesive energy 3145.7 kJ/mol (298 K, enthalpy of atomisation at 298.15 K).", "Measured on B2O3 (amorphous): density 1.81 g/cm³ (298 K).", "Measured on B2O3 (amorphous, vitreous): density 1.8766 g/cm³ (273 K).", "Measured on B2O3 (amorphous): density 1.843 g/cm³.", "Measured on B2O3 (α (hexagonal), P3121): formation enthalpy -2.6383 eV/atom (single crystal).", "Measured on B2O3 (α, hexagonal, P3121): formation enthalpy -302 kcal/mol (298 K).", "Measured on B2O3 (hexagonal, P3121): formation enthalpy -1272.8 kJ/mol (298 K).", "Measured on B2O3 (amorphous): optical gap 7.2 eV.", "Measured on B2O3 (amorphous): optical gap 7.2 eV (UV absorption edge).", "Measured on B2O3 (P3121): volume 9.05 Å³/atom (diffraction)."], "structure": {"cell": {"a": 4.194, "b": 4.319, "c": 7.913}, "sites": [["B", "4a", 0.0544, 0.0825, 0.0003], ["B", "4a", 0.0903, 0.5746, 0.8312], ["O", "4a", -0.0014, 0.9115, 0.8319], ["O", "4a", 0.0856, 0.4447, 0.3634], ["O", "4a", 0.0891, 0.8931, 0.5336]], "relaxed_in": "r²SCAN", "before_relaxation": {"source": "a calculated one from the Open Quantum Materials Database", "space_group": "P2_12_12_1", "cell": {"a": 4.161, "b": 4.305, "c": 7.822}, "sites": [["B", "4a", 0.0631, 0.0816, 0.0016], ["B", "4a", 0.0963, 0.575, 0.8303], ["O", "4a", 0.0005, 0.9115, 0.8327], ["O", "4a", 0.0754, 0.4437, 0.3592], ["O", "4a", 0.0788, 0.8951, 0.5313]]}}, "notes_on_the_results": {"notes": ["Through its 4 O, each B shares corners with 7 B (B–O–B 113 to 126°).", "The crystal lies 65 meV per atom above another structure of this formula, a measured one (COD 1510796) in space group P3_121. That structure has a formation energy of −2.544 eV per atom and 9.2 Å³ per atom, and is listed with 15 atoms in its primitive cell. On its own mesh of k-points, that structure's gap is 7.3 eV in r²SCAN.", "No moments survive from a start with parallel spins.", "The band gap is indirect, from the zone-boundary point k = (0.5, 0, 0.5) to Γ. The least direct gap lies at Γ. Here k is in the reciprocal axes of the conventional cell."]}, "run_times": {"relaxation_and_ground_state": ["The learned potential PET-MAD, first guess at the structure, which DFT may not use (20 atoms): 16 s on 4 vCPUs (AMD EPYC).", "r²SCAN single point, 2 runs (20 atoms): 12 s (64 k-points, spin-polarised) and 17 s (280 k-points) on 4 vCPUs (AMD EPYC).", "r²SCAN relaxation (20 atoms, 64 k-points, 6 steps): 9 s on 4 vCPUs (AMD EPYC).", "r²SCAN single point with band energies (20 atoms, 64 k-points, bands at 108 k-points): 9 s on 16 vCPUs (AMD EPYC).", "r²SCAN single point with band energies (20 atoms, 64 k-points, bands at 15 k-points): 10 s on 4 vCPUs (AMD EPYC).", "Together these used 6.7 vCPU-minutes."]}}